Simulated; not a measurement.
{"formula": "CsRbNaBi", "space_group": "P-3m1", "property": "orbital make-up of the electronic states", "method": {"name": "r²SCAN+rVV10, with Löwdin's projections of the states", "program": "our DFT code", "known_error": "In our tests on 61 crystals, our DFT code and VASP agreed within 0.05 eV on a centre and 1 point on a share nine times in ten, but another choice of orbitals often changes a share by 10 to 60% of itself, and typically moves a centre by 0.1 eV, or by 0.3 for an early metal's d and 0.7 for a metal's p."}, "notes": ["Our DFT code projects the states on free atoms' orbitals, made orthogonal by Löwdin's method, and our own script averages over energy, so counts and shares are approximate.", "A shell's centre is the mean energy of the middle 80% of its filled states, over all its element's atoms, and its marks are the means around their 10% and 90% points. Its count includes its share of the bonds, so a formally empty shell has one too.", "Energies are from the valence-band top, and states are counted down to −17 eV. A shell may have gaps between its marks, so its centre is a mean and needn't be a level. Weight in a distant band can pull a mark far out, and the centre too.", "The shares of the highest filled and the lowest empty state are means over any states that are degenerate with them. Those within 0.3 eV can differ, since a flatter band nearby can outweigh that state.", "The empty d shell of Cs isn't projected on, so the other atoms' shares take in part of that weight.", "These states are calculated without spin–orbit coupling, which would split Bi 6p, Cs 5p and Rb 4p, and could mix or swap the make-up of the band edges.", "The remaining notes are on the crystal's structure and ground state.", "Without spin–orbit coupling, the gap in r²SCAN+rVV10 of a compound of Pb, Bi or Po can be far wider than the real one, as it is in PbTe and Bi₂Te₃.", "With spin–orbit coupling a gap in r²SCAN+rVV10 is usually too narrow, so it needn't be nearer the real one than the gap without."], "caution": "Some of these results are doubtful; see the notes after them.", "structure": {"cell": {"a": 5.822, "c": 12.124}, "sites": [["Cs", "2d", "1/3", "2/3", 0.0882], ["Rb", "2d", "1/3", "2/3", 0.4167], ["Na", "2c", 0, 0, 0.2646], ["Bi", "2d", "1/3", "2/3", 0.7404]], "relaxed_in": "r²SCAN+rVV10", "starting_structure": "a calculated one from the Open Quantum Materials Database"}, "values": {"filled_shells": {"Cs 5p": {"electrons_per_atom": 6.0, "centre_eV": -9.76, "lower_mark_eV": -10.2, "upper_mark_eV": -9.3}, "Rb 4p": {"electrons_per_atom": 6.0, "centre_eV": -12.15, "lower_mark_eV": -12.3, "upper_mark_eV": -12.0}, "Bi 6s": {"electrons_per_atom": 1.8, "centre_eV": -8.99, "lower_mark_eV": -9.8, "upper_mark_eV": -8.9}, "Bi 6p": {"electrons_per_atom": 4.7, "centre_eV": -0.45, "lower_mark_eV": -1.1, "upper_mark_eV": -0.1}}, "shares_within_0.3_eV_of_the_valence_band_top_percent": {"Bi 6p": 90, "the rest": 10}, "shares_within_0.3_eV_of_the_conduction_band_bottom_percent": {"Bi 6s": 16, "Bi 6p": 13, "the rest": 71}, "shares_of_the_highest_filled_state_percent": {"Bi 6p": 95, "the rest": 5}, "shares_of_the_lowest_empty_state_percent": {"Bi 6s": 19, "the rest": 81}}, "ground_state": {"method": "r²SCAN+rVV10", "program": "our DFT code", "energy_above_hull_meV_per_atom": 3, "magnetic_order": "none"}, "notes_on_the_results": {"notes": ["The highest energy at which Cs 5p holds most of the states is −9.42 eV, and the next band begins 0.25 eV above that. The highest energy at which Rb 4p holds most of the states is −11.97 eV, and the next band begins 1.70 eV above that.", "At the conduction-band bottom the band is so light that few k-points lie near it, so the shares within 0.3 eV of it may be off by 10 points.", "The rest of the states lies in shells that aren't named, such as most elements' outer s, or in no orbital, as between the atoms. At the conduction-band bottom it is so large that the named shells are a poor description. Most metals' empty p shells aren't projected on, so their neighbours' counts and shares take in part of that weight."]}, "run_times": {"this_property": ["Our DFT code, r²SCAN+rVV10 single point with density of states (8 atoms, 108 k-points, 605-point k-mesh for the density of states): 11 s on 16 vCPUs (Intel Xeon)."]}}